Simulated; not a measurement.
{"formula": "HfMn6Sn6", "space_group": "P6/mmm", "property": "dilute substitutional solute", "of": {"solute": "Se"}, "method": {"name": "r²SCAN supercell, relaxed in a fixed cell and corrected for its strain", "program": "dft", "known_error": "In pure non-magnetic metals, plain r²SCAN missed 22 measured heats of solution by 0.13 eV on average and up to 0.5, 32 changes of volume by 0.6 Å³ and up to 3.8, with transition metals' the worst, and 18 bindings with a vacancy by 0.07 eV and up to 0.2, and all three heats at saturation were 0.3 to 0.7 eV too high; no compound was checked; no magnet was checked in this functional."}, "notes": ["One atom of Se took the place of one of Sn or Hf or Mn in an antiferromagnetic supercell of 78 atoms that repeats every 9.6 Å, and the atoms were relaxed in the fixed cell. Each of five unlike sites was calculated.", "An element's sites are numbered in the order in which the structure lists them.", "The values leave out spin–orbit coupling.", "The remaining notes are on the crystal's structure and ground state.", "r²SCAN can give a metal moments that are too large, or that the real one lacks, and can choose the wrong order.", "r²SCAN's large moments on Mn made several metals' volumes over 5% too large in our tests."], "caution": "Some of these results are doubtful; see the notes after them.", "structure": {"cell": {"a": 5.544, "c": 9.123}, "sites": [["Hf", "1a", 0, 0, 0], ["Mn", "6i", 0.5, 0, 0.2449], ["Sn", "2c", "1/3", "2/3", 0], ["Sn", "2d", "1/3", "2/3", 0.5], ["Sn", "2e", 0, 0, 0.3279]], "relaxed_in": "r²SCAN", "starting_structure": "a calculated one from the Materials Project"}, "values": {"replaces": "Sn", "site": ["Sn", "2e", 0, 0, 0.3279], "heat_of_solution_from_its_element_eV": -0.78, "chemical_potential_of_the_replaced_atom_for_that_heat_from_its_element_eV": 0.0, "heat_of_solution_at_saturation_eV": 1.16, "change_of_volume_Å3_per_solute_atom": 1.9}, "ground_state": {"method": "r²SCAN", "program": "dft", "energy_above_hull_meV_per_atom": 13, "magnetic_order": "antiferromagnetic"}, "notes_on_the_results": {"notes": ["Its heat of solution on Sn3 is −0.78 eV, counted from trigonal Se (space group P3_121), so dissolving it gives off heat. That is for the growth of the host that favours the solute most, with a chemical potential, counted from the element at 0 K, of 0.00 eV for Sn, in equilibrium with solid HfSn₂ from the Materials Project and solid Hf₅Sn₄ from the Materials Project. The heat would be −0.19 eV on Sn2, −0.06 eV on Sn1, 1.04 eV on Hf and 1.45 eV on Mn, in the growth that favours each. At saturation the heat on Sn3 is 1.16 eV, with chemical potentials, counted from the elements at 0 K, of −1.94 eV for Se and 0.00 eV for Sn, in equilibrium with solid HfSn₂ from the Materials Project and solid HfSe₂ from the Materials Project. The higher the heat at saturation, the less dissolves.", "With the Se on Sn3, relaxing moves the nearest atoms: 6 Mn by 0.02 Å outwards; 1 Hf by 0.03 Å outwards; 1 Sn by 0.24 Å outwards. The Se ends 0.41 Å off the site, and as nearest neighbours has 1 Hf at 2.61 Å, 6 Mn at 2.81 Å and 7 Sn at 3.75 to 3.79 Å. By the cell's stress and the host's bulk modulus, each atom of Se would swell the crystal by 1.9 Å³, or 10% of a mean atom's volume. The Se itself has next to no moment. The cell has a net moment of 0.37 μB.", "On Sn2 the Se would change the volume by −2.3 Å³, and has 6 Mn at 2.76 Å and 3 Sn at 3.32 Å. On Sn1 it would change the volume by −5.8 Å³, and has 6 Mn at 2.71 Å, 3 Hf at 3.09 Å and 3 Sn at 3.28 Å. On Hf it would change the volume by +14.7 Å³, ends 1.00 Å off the site, and has 3 Mn at 2.61 to 3.00 Å and 3 Sn at 2.82 Å. On Mn it would change the volume by +14.9 Å³, ends 0.62 Å off the site, and has 4 Sn at 2.73 to 2.99 Å and 4 Mn at 2.76 Å.", "No site between the atoms was calculated. Each cell was relaxed again after the Se had been pushed 0.3 Å off its place, so that no symmetry could hold it. That lowered the cell's energy by 0.60 eV for the lone Se on Hf, and the results above are for that form. A lower form may still have been missed. Zero-point motion and the entropy of vibrations are left out."]}, "run_times": {"this_property": ["Choice of a supercell: 1 s on 16 vCPUs (AMD EPYC).", "r²SCAN single point, 8 runs (spin-polarised): from 50 s (26 atoms, 432 k-points) to 18 min (78 atoms, 144 k-points) on 16 vCPUs, summing to 46 min.", "r²SCAN single point (78 atoms, 144 k-points, spin-polarised): 33 min on 32 vCPUs (Intel Xeon).", "r²SCAN relaxation in a fixed cell, 16 runs (78 atoms, 18 k-points, spin-polarised): from 2.2 min (4 steps) to 12 min (12 steps) on 16 vCPUs, summing to 77 min.", "Together these used 50 vCPU-hours.", "Its runs, timed or not, include those on the perfect crystal, but not any shared ones behind its elements' energies and its competing phases."]}}